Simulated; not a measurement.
{"formula": "V(SH)S", "space_group": "P2_1/m", "property": "band gap", "method": {"name": "HSE06, without phonons or spin–orbit coupling", "program": "dft", "known_error": "In our tests on 44 magnetic insulators of 3d metals, HSE06 missed the measured gap, mostly an edge of absorption, by 0.7 eV on average, and was usually too wide."}, "notes": ["Whether the gap is direct is judged in the zone of the magnetic cell, which is twice as large as the crystal's primitive cell and folds its bands.", "HSE06 can open a false gap in a magnetic chalcogenide, pnictide or intermetallic compound of V, Cr, Fe, Co or Ni that is really a metal, or make a real gap far too wide: in one of our tests three times the measured one.", "The remaining notes are on the crystal's structure and ground state.", "r²SCAN+rVV10 can choose the wrong magnetic order, or give one to a crystal that really has none."], "values": {"band_gap_eV": 1.65, "gap_type": "indirect, but nearly direct", "least_direct_gap_eV": 1.68}, "structure": {"cell": {"a": 5.965, "b": 3.564, "c": 6.568, "beta": 106.8}, "sites": [["V", "2e", 0.2061, 0.25, 0.005], ["H", "2e", 0.7241, 0.25, 0.3976], ["S", "2e", 0.6429, 0.25, 0.1808], ["S", "2e", 0.8408, 0.25, 0.765]], "relaxed_in": "r²SCAN+rVV10", "starting_structure": "a calculated one from the Alexandria database"}, "ground_state": {"method": "r²SCAN+rVV10", "program": "dft", "energy_above_hull_meV_per_atom": 19, "band_gap_eV": 0.81, "magnetic_order": "antiferromagnetic", "kind_of_order_is_decided_in_this_method": false}, "run_times": {"this_property": ["HSE06 single point with band energies (16 atoms, 30 k-points, bands at 12 k-points, spin-polarised): 36 s on 16 vCPUs (AMD EPYC)."]}}